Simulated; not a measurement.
{"material": "amorphous Si₀.₆Y₀.₄O₁.₅₄N₀.₁₇ on 4H-SiC", "family": "amorphous insulators on GaN and silicon carbide", "design": {"channel": "4H-SiC", "host": "Si", "guest": "Y", "share": 0.4, "nitrogen": 0.1}, "what": "one periodic stack of amorphous Si₀.₆Y₀.₄O₁.₅₄N₀.₁₇ and 4H-SiC(0001), with two interfaces", "formula": "Y16C120H24N8O72Si144", "method": "Quenched from the melt with the learned potential PET-MAD, and partly relaxed in r²SCAN with the channel's inner planes held. The barriers use this stack's line-up, HSE06 edges for the channel, and dielectric-dependent PBE0 edges for the vibrating glass. The channel is two mirrored halves, whose backs are capped with hydrogen and face each other across a gap.", "check_against_measurements": {"summary": "Barriers for holes were compared with 18 photoemission values from three groups, mostly of simple oxides on GaN. A change of insulator within one group's values was 0.63 eV off, against 1.03 eV for predicting no change, but among the metal oxides alone it was hardly better than predicting no change. Barriers for electrons failed the same check (1.6 eV off, no better than no change), and oxynitrides, the interface's own dipole and the other properties are unchecked.", "properties": {"barrier for holes": {"bar": "missed, with an error in a change of 0.63 eV, where 0.5 was allowed and predicting no change gives 1.03", "least_change_taken_as_resolved": "0.65 eV"}}, "failed": {"barrier for electrons": "an error in a change of 1.63 eV, against a bar of 0.50 and 1.60 for predicting no change"}}, "known_limit": "Against 12 measured cases on GaN and SiC, ten of this method's conduction edges were within about 0.8 eV, as often high as low. MgO's was about 3 eV too low, and that of an oxide of Al and Ti 1.5 eV too high. So a change in the barrier for electrons between insulators was no better than predicting none.", "caveats": ["By our own rule, a cell is partly crystallised if its cations' strongest Bragg peak is over half a perfect crystal's. Glassy ones have 0.15 to 0.4 of it, and some lie between.", "The hybrid's gaps of these glasses can miss those of real films by about 2 eV either way. Silica's is 9.9 eV against a measured 8.9 (Afanas'ev and Stesmans, 2000), and MgO's barriers on GaN are 2.3 eV for holes and 0.1 for electrons, against a measured 1.2 and 2.8 (Supardan and colleagues, 2019)."], "against_photoemission": "This very pair wasn't compared. In the check's SiO₂ on 4H-SiC, the insulator's conduction edge over the channel's valence edge is 0.13 eV above one group's measured value, and the barrier for holes is 0.88 eV above one group's measured value. Nitrogen moves the valence edge, and this design may miss by another amount.", "quench_ps": 13.8, "partly_crystallised": false, "strongest_bragg_peak_of_the_cations": 0.319, "barriers_ev": {"electrons": 1.549, "holes": 2.155}, "r2scan_gap_at_one_k_point_ev": 2.918, "largest_force_left_ev_angstrom": 0.075, "structure_from_learned_potential": {"lattice_angstrom": [[9.228, 5.328, 0.0], [-9.228, 5.328, 0.0], [0.0, 0.0, 45.796]], "sites_fractional": [["Si", 0.0013, 0.505, 0.5984], ["Si", 0.1672, 0.8359, 0.5987], ["Si", 0.0014, 0.0022, 0.598], ["Si", 0.1696, 0.3469, 0.599], ["Si", 0.3334, 0.6707, 0.5967], ["Si", 0.3395, 0.1689, 0.5986], ["Si", 0.4967, 0.4972, 0.5997], ["Si", 0.6654, 0.8273, 0.5986], ["Si", 0.5081, 0.0036, 0.5978], ["Si", 0.6674, 0.3391, 0.6008], ["Si", 0.8356, 0.6705, 0.5976], ["Si", 0.8323, 0.1689, 0.5987], ["C", 0.1665, 0.6697, 0.5839], ["C", 0.338, 0.0005, 0.5853], ["C", 0.1695, 0.1741, 0.5869], ["C", 0.3347, 0.5047, 0.584], ["C", 0.5031, 0.8353, 0.5849], ["C", 0.502, 0.3349, 0.5846], ["C", 0.6658, 0.6641, 0.5849], ["C", 0.8321, 0.0004, 0.5858], ["C", 0.669, 0.1719, 0.585], ["C", 0.8346, 0.5027, 0.5855], ["C", 0.0021, 0.8373, 0.5834], ["C", 0.9991, 0.3354, 0.5854], ["Si", 0.1661, 0.6671, 0.5431], ["Si", 0.3343, 0.0, 0.5437], ["Si", 0.1675, 0.1686, 0.5441], ["Si", 0.3334, 0.5003, 0.5432], ["Si", 0.5005, 0.8336, 0.5433], ["Si", 0.5007, 0.3337, 0.5438], ["Si", 0.6663, 0.6659, 0.5436], ["Si", 0.8328, 0.9997, 0.5438], ["Si", 0.6668, 0.168, 0.5436], ["Si", 0.8333, 0.5003, 0.5438], ["Si", 0.0004, 0.8338, 0.543], ["Si", 0.9998, 0.3336, 0.5436], ["C", 0.1667, 0.5, 0.5298], ["C", 0.3333, 0.8333, 0.5298], ["C", 0.1667, 1.0, 0.5298], ["C", 0.3333, 0.3333, 0.5298], ["C", 0.5, 0.6667, 0.5298], ["C", 0.5, 0.1667, 0.5298], ["C", 0.6667, 0.5, 0.5298], ["C", 0.8333, 0.8333, 0.5298], ["C", 0.6667, 1.0, 0.5298], ["C", 0.8333, 0.3333, 0.5298], ["C", 0.0, 0.6667, 0.5298], ["C", 0.0, 0.1667, 0.5298], ["Si", 0.1667, 0.5, 0.4884], ["Si", 0.3333, 0.8333, 0.4884], ["Si", 0.1667, 1.0, 0.4884], ["Si", 0.3333, 0.3333, 0.4884], ["Si", 0.5, 0.6667, 0.4884], ["Si", 0.5, 0.1667, 0.4884], ["Si", 0.6667, 0.5, 0.4884], ["Si", 0.8333, 0.8333, 0.4884], ["Si", 0.6667, 1.0, 0.4884], ["Si", 0.8333, 0.3333, 0.4884], ["Si", 0.0, 0.6667, 0.4884], ["Si", 0.0, 0.1667, 0.4884], ["C", 0.1667, 0.6667, 0.4747], ["C", 0.3333, 0.0, 0.4747], ["C", 0.1667, 0.1667, 0.4747], ["C", 0.3333, 0.5, 0.4747], ["C", 0.5, 0.8333, 0.4747], ["C", 0.5, 0.3333, 0.4747], ["C", 0.6667, 0.6667, 0.4747], ["C", 0.8333, 0.0, 0.4747], ["C", 0.6667, 0.1667, 0.4747], ["C", 0.8333, 0.5, 0.4747], ["C", 0.0, 0.8333, 0.4747], ["C", 0.0, 0.3333, 0.4747], ["Si", 0.1667, 0.6667, 0.4334], ["Si", 0.3333, 0.0, 0.4334], ["Si", 0.1667, 0.1667, 0.4334], ["Si", 0.3333, 0.5, 0.4334], ["Si", 0.5, 0.8333, 0.4334], ["Si", 0.5, 0.3333, 0.4334], ["Si", 0.6667, 0.6667, 0.4334], ["Si", 0.8333, 0.0, 0.4334], ["Si", 0.6667, 0.1667, 0.4334], ["Si", 0.8333, 0.5, 0.4334], ["Si", 0.0, 0.8333, 0.4334], ["Si", 0.0, 0.3333, 0.4334], ["C", 1.0, 0.5, 0.4198], ["C", 0.1667, 0.8333, 0.4198], ["C", 0.0, 0.0, 0.4198], ["C", 0.1667, 0.3333, 0.4198], ["C", 0.3333, 0.6667, 0.4198], ["C", 0.3333, 0.1667, 0.4198], ["C", 0.5, 0.5, 0.4198], ["C", 0.6667, 0.8333, 0.4198], ["C", 0.5, 1.0, 0.4198], ["C", 0.6667, 0.3333, 0.4198], ["C", 0.8333, 0.6667, 0.4198], ["C", 0.8333, 0.1667, 0.4198], ["Si", 1.0, 0.5, 0.3785], ["Si", 0.1667, 0.8333, 0.3785], ["Si", 0.0, 0.0, 0.3785], ["Si", 0.1667, 0.3333, 0.3785], ["Si", 0.3333, 0.6667, 0.3785], ["Si", 0.3333, 0.1667, 0.3785], ["Si", 0.5, 0.5, 0.3785], ["Si", 0.6667, 0.8333, 0.3785], ["Si", 0.5, 1.0, 0.3785], ["Si", 0.6667, 0.3333, 0.3785], ["Si", 0.8333, 0.6667, 0.3785], ["Si", 0.8333, 0.1667, 0.3785], ["C", 0.1667, 0.6667, 0.3647], ["C", 0.3333, 0.0, 0.3647], ["C", 0.1667, 0.1667, 0.3647], ["C", 0.3333, 0.5, 0.3647], ["C", 0.5, 0.8333, 0.3647], ["C", 0.5, 0.3333, 0.3647], ["C", 0.6667, 0.6667, 0.3647], ["C", 0.8333, 0.0, 0.3647], ["C", 0.6667, 0.1667, 0.3647], ["C", 0.8333, 0.5, 0.3647], ["C", 0.0, 0.8333, 0.3647], ["C", 0.0, 0.3333, 0.3647], ["H", 0.1667, 0.6667, 0.3413], ["H", 0.3333, 0.0, 0.3413], ["H", 0.1667, 0.1667, 0.3413], ["H", 0.3333, 0.5, 0.3413], ["H", 0.5, 0.8333, 0.3413], ["H", 0.5, 0.3333, 0.3413], ["H", 0.6667, 0.6667, 0.3413], ["H", 0.8333, 0.0, 0.3413], ["H", 0.6667, 0.1667, 0.3413], ["H", 0.8333, 0.5, 0.3413], ["H", 0.0, 0.8333, 0.3413], ["H", 0.0, 0.3333, 0.3413], ["Si", 0.9975, 0.5004, 0.0012], ["Si", 0.1686, 0.8367, 0.0002], ["Si", 0.0014, 0.9998, 0.9993], ["Si", 0.1584, 0.332, 0.0011], ["Si", 0.3313, 0.6674, 0.9968], ["Si", 0.3316, 0.1667, 0.0011], ["Si", 0.499, 0.5024, 0.0003], ["Si", 0.6655, 0.8323, 0.9996], ["Si", 0.5007, 0.0023, 0.9974], ["Si", 0.6643, 0.3314, 0.0007], ["Si", 0.8301, 0.6654, 0.0012], ["Si", 0.8286, 0.1683, 0.0004], ["C", 0.1668, 0.6685, 0.0126], ["C", 0.3343, 0.0008, 0.014], ["C", 0.164, 0.1677, 0.0139], ["C", 0.3298, 0.4998, 0.0122], ["C", 0.4979, 0.8327, 0.0119], ["C", 0.4982, 0.3352, 0.0132], ["C", 0.6646, 0.6669, 0.0149], ["C", 0.8334, 0.0006, 0.0121], ["C", 0.6633, 0.1651, 0.0147], ["C", 0.8311, 0.5001, 0.0139], ["C", 0.9992, 0.8328, 0.0135], ["C", 0.9959, 0.3332, 0.0152], ["Si", 0.1674, 0.6675, 0.0546], ["Si", 0.3341, 0.0, 0.0549], ["Si", 0.1658, 0.1667, 0.0551], ["Si", 0.3329, 0.5005, 0.0545], ["Si", 0.4993, 0.8333, 0.054], ["Si", 0.4997, 0.3336, 0.0549], ["Si", 0.6661, 0.6667, 0.0555], ["Si", 0.8334, 0.0001, 0.0544], ["Si", 0.6657, 0.1659, 0.0551], ["Si", 0.8329, 0.4998, 0.0552], ["Si", 0.0001, 0.8334, 0.055], ["Si", 0.999, 0.333, 0.0557], ["C", 0.1667, 0.5, 0.0686], ["C", 0.3333, 0.8333, 0.0686], ["C", 0.1667, 1.0, 0.0686], ["C", 0.3333, 0.3333, 0.0686], ["C", 0.5, 0.6667, 0.0686], ["C", 0.5, 0.1667, 0.0686], ["C", 0.6667, 0.5, 0.0686], ["C", 0.8333, 0.8333, 0.0686], ["C", 0.6667, 1.0, 0.0686], ["C", 0.8333, 0.3333, 0.0686], ["C", 0.0, 0.6667, 0.0686], ["C", 0.0, 0.1667, 0.0686], ["Si", 0.1667, 0.5, 0.11], ["Si", 0.3333, 0.8333, 0.11], ["Si", 0.1667, 1.0, 0.11], ["Si", 0.3333, 0.3333, 0.11], ["Si", 0.5, 0.6667, 0.11], ["Si", 0.5, 0.1667, 0.11], ["Si", 0.6667, 0.5, 0.11], ["Si", 0.8333, 0.8333, 0.11], ["Si", 0.6667, 1.0, 0.11], ["Si", 0.8333, 0.3333, 0.11], ["Si", 0.0, 0.6667, 0.11], ["Si", 0.0, 0.1667, 0.11], ["C", 0.1667, 0.6667, 0.1237], ["C", 0.3333, 0.0, 0.1237], ["C", 0.1667, 0.1667, 0.1237], ["C", 0.3333, 0.5, 0.1237], ["C", 0.5, 0.8333, 0.1237], ["C", 0.5, 0.3333, 0.1237], ["C", 0.6667, 0.6667, 0.1237], ["C", 0.8333, 0.0, 0.1237], ["C", 0.6667, 0.1667, 0.1237], ["C", 0.8333, 0.5, 0.1237], ["C", 0.0, 0.8333, 0.1237], ["C", 0.0, 0.3333, 0.1237], ["Si", 0.1667, 0.6667, 0.1649], ["Si", 0.3333, 0.0, 0.1649], ["Si", 0.1667, 0.1667, 0.1649], ["Si", 0.3333, 0.5, 0.1649], ["Si", 0.5, 0.8333, 0.1649], ["Si", 0.5, 0.3333, 0.1649], ["Si", 0.6667, 0.6667, 0.1649], ["Si", 0.8333, 0.0, 0.1649], ["Si", 0.6667, 0.1667, 0.1649], ["Si", 0.8333, 0.5, 0.1649], ["Si", 0.0, 0.8333, 0.1649], ["Si", 0.0, 0.3333, 0.1649], ["C", 1.0, 0.5, 0.1786], ["C", 0.1667, 0.8333, 0.1786], ["C", 0.0, 0.0, 0.1786], ["C", 0.1667, 0.3333, 0.1786], ["C", 0.3333, 0.6667, 0.1786], ["C", 0.3333, 0.1667, 0.1786], ["C", 0.5, 0.5, 0.1786], ["C", 0.6667, 0.8333, 0.1786], ["C", 0.5, 1.0, 0.1786], ["C", 0.6667, 0.3333, 0.1786], ["C", 0.8333, 0.6667, 0.1786], ["C", 0.8333, 0.1667, 0.1786], ["Si", 1.0, 0.5, 0.2199], ["Si", 0.1667, 0.8333, 0.2199], ["Si", 0.0, 0.0, 0.2199], ["Si", 0.1667, 0.3333, 0.2199], ["Si", 0.3333, 0.6667, 0.2199], ["Si", 0.3333, 0.1667, 0.2199], ["Si", 0.5, 0.5, 0.2199], ["Si", 0.6667, 0.8333, 0.2199], ["Si", 0.5, 1.0, 0.2199], ["Si", 0.6667, 0.3333, 0.2199], ["Si", 0.8333, 0.6667, 0.2199], ["Si", 0.8333, 0.1667, 0.2199], ["C", 0.1667, 0.6667, 0.2337], ["C", 0.3333, 0.0, 0.2337], ["C", 0.1667, 0.1667, 0.2337], ["C", 0.3333, 0.5, 0.2337], ["C", 0.5, 0.8333, 0.2337], ["C", 0.5, 0.3333, 0.2337], ["C", 0.6667, 0.6667, 0.2337], ["C", 0.8333, 0.0, 0.2337], ["C", 0.6667, 0.1667, 0.2337], ["C", 0.8333, 0.5, 0.2337], ["C", 0.0, 0.8333, 0.2337], ["C", 0.0, 0.3333, 0.2337], ["H", 0.1667, 0.6667, 0.2571], ["H", 0.3333, 0.0, 0.2571], ["H", 0.1667, 0.1667, 0.2571], ["H", 0.3333, 0.5, 0.2571], ["H", 0.5, 0.8333, 0.2571], ["H", 0.5, 0.3333, 0.2571], ["H", 0.6667, 0.6667, 0.2571], ["H", 0.8333, 0.0, 0.2571], ["H", 0.6667, 0.1667, 0.2571], ["H", 0.8333, 0.5, 0.2571], ["H", 0.0, 0.8333, 0.2571], ["H", 0.0, 0.3333, 0.2571], ["N", 0.1545, 0.84, 0.6359], ["Y", 0.3428, 0.9899, 0.6644], ["O", 0.4649, 0.3579, 0.8234], ["O", 0.0903, 0.1641, 0.8911], ["O", 0.0705, 0.4125, 0.7832], ["O", 0.3497, 0.6956, 0.8411], ["O", 0.0206, 0.3697, 0.9171], ["O", 0.6389, 0.1596, 0.6818], ["N", 0.189, 0.587, 0.6851], ["O", 0.6881, 0.2213, 0.9157], ["O", 0.9265, 0.8144, 0.731], ["O", 0.3768, 0.6639, 0.9006], ["O", 0.4825, 0.1635, 0.7838], ["Si", 0.178, 0.0077, 0.9504], ["O", 0.5485, 0.4269, 0.7684], ["Y", 0.9648, 0.5435, 0.7752], ["O", 0.2005, 0.0323, 0.809], ["O", 0.5322, 0.005, 0.6351], ["Si", 0.3505, 0.7133, 0.7034], ["O", 0.9228, 0.5964, 0.6872], ["O", 0.1268, 0.3325, 0.9649], ["Y", 0.2772, 0.4753, 0.9272], ["O", 0.8337, 0.7131, 0.8682], ["O", 0.3474, 0.162, 0.6339], ["Si", 0.0394, 0.2891, 0.7131], ["Y", 0.8361, 0.3108, 0.8827], ["Si", 0.6396, 0.7967, 0.6692], ["O", 0.5978, 0.72, 0.8663], ["O", 0.6734, 0.3462, 0.6359], ["O", 0.6761, 0.6618, 0.9172], ["O", 0.3591, 0.8703, 0.7039], ["Si", 0.6522, 0.0241, 0.8558], ["Si", 0.188, 0.3752, 0.7696], ["O", 0.9325, 0.1326, 0.7293], ["Si", 0.674, 0.6384, 0.8826], ["O", 0.2743, 0.104, 0.6904], ["O", 0.5985, 0.6394, 0.8092], ["Y", 0.075, 0.0403, 0.7109], ["O", 0.9757, 0.0121, 0.8456], ["Si", 0.001, 0.8367, 0.6455], ["N", 0.8257, 0.1905, 0.9628], ["Y", 0.1829, 0.4617, 0.8278], ["O", 0.8079, 0.6589, 0.9654], ["Si", 0.9764, 0.136, 0.865], ["O", 0.5688, 0.9736, 0.7541], ["O", 0.0799, 0.639, 0.7352], ["Y", 0.794, 0.8245, 0.8274], ["Si", 0.429, 0.3766, 0.8581], ["O", 0.5842, 0.4671, 0.8746], ["Y", 0.5102, 0.782, 0.7801], ["O", 0.2465, 0.8809, 0.8478], ["Si", 0.9799, 0.3384, 0.9511], ["O", 0.3248, 0.6635, 0.9609], ["O", 0.995, 0.4862, 0.9656], ["Si", 0.681, 0.0821, 0.6565], ["O", 0.1797, 0.8617, 0.9638], ["O", 0.6595, 0.3173, 0.9654], ["O", 0.8072, 0.0816, 0.8764], ["O", 0.719, 0.7249, 0.6876], ["Si", 0.1754, 0.5388, 0.6487], ["O", 0.183, 0.0336, 0.7521], ["O", 0.6568, 0.1774, 0.8487], ["O", 0.9969, 0.9819, 0.6338], ["Y", 0.4081, 0.1018, 0.8282], ["Si", 0.8465, 0.7872, 0.763], ["N", 0.3462, 0.4949, 0.7865], ["Si", 0.2463, 0.1764, 0.8993], ["O", 0.6667, 0.9398, 0.8266], ["O", 0.7377, 0.558, 0.7211], ["O", 0.5536, 0.2225, 0.7309], ["O", 0.0238, 0.5121, 0.6343], ["O", 0.6722, 0.8108, 0.9639], ["Si", 0.0304, 0.5482, 0.7048], ["O", 0.4772, 0.4816, 0.6342], ["O", 0.5154, 0.5271, 0.9639], ["Y", 0.0764, 0.8334, 0.8806], ["O", 0.3236, 0.4396, 0.8595], ["Si", 0.4588, 0.7495, 0.8713], ["O", 0.8188, 0.1624, 0.635], ["O", 0.3912, 0.6766, 0.7353], ["O", 0.102, 0.6239, 0.8194], ["O", 0.3448, 0.8522, 0.7964], ["Y", 0.3142, 0.3064, 0.6633], ["Si", 0.2553, 0.7693, 0.8258], ["Y", 0.5346, 0.5664, 0.7248], ["O", 0.1882, 0.3732, 0.7343], ["O", 0.8647, 0.6791, 0.7847], ["Si", 0.1191, 0.0559, 0.7829], ["O", 0.1769, 0.3885, 0.6356], ["Si", 0.8574, 0.7016, 0.7021], ["O", 0.3116, 0.1515, 0.9658], ["Y", 0.7317, 0.1506, 0.7296], ["O", 0.3392, 0.3236, 0.9165], ["O", 0.1044, 0.2401, 0.6864], ["Y", 0.3715, 0.9875, 0.7489], ["Y", 0.3469, 0.8386, 0.9254], ["O", 0.7595, 0.3432, 0.7679], ["O", 0.4883, 0.4088, 0.6928], ["O", 0.9374, 0.942, 0.7821], ["Si", 0.4899, 0.4797, 0.7972], ["O", 0.141, 0.2173, 0.7837], ["N", 0.5157, 0.0172, 0.9602], ["Y", 0.6757, 0.3863, 0.6833], ["O", 0.3461, 0.2029, 0.8682], ["O", 0.1399, 0.718, 0.9041], ["Si", 0.6699, 0.6655, 0.9519], ["O", 0.685, 0.7588, 0.7565], ["O", 0.8542, 0.693, 0.6334], ["Si", 0.5922, 0.2975, 0.7633], ["O", 0.0284, 0.9974, 0.9636], ["O", 0.0063, 0.2927, 0.8525], ["O", 0.7021, 0.9675, 0.6776], ["N", 0.2061, 0.0148, 0.9143], ["N", 0.5098, 0.9214, 0.8775], ["O", 0.6522, 0.8057, 0.6343], ["N", 0.9347, 0.3662, 0.7094], ["Si", 0.6609, 0.1768, 0.9495], ["O", 0.4774, 0.7054, 0.6833], ["O", 0.9835, 0.8465, 0.6808], ["O", 0.318, 0.6691, 0.6326]]}, "structure_after_r2scan": {"lattice_angstrom": [[9.228, 5.328, 0.0], [-9.228, 5.328, 0.0], [0.0, 0.0, 45.796]], "sites_fractional": [["Si", 0.0022, 0.5028, 0.5983], ["Si", 0.1674, 0.8335, 0.5984], ["Si", 0.0013, 0.0001, 0.598], ["Si", 0.1701, 0.3442, 0.5988], ["Si", 0.334, 0.6687, 0.5966], ["Si", 0.3401, 0.1669, 0.5986], ["Si", 0.497, 0.4955, 0.5995], ["Si", 0.6659, 0.8255, 0.5984], ["Si", 0.5087, 0.0017, 0.5976], ["Si", 0.6681, 0.337, 0.6006], ["Si", 0.8357, 0.6684, 0.5975], ["Si", 0.8327, 0.1667, 0.5986], ["C", 0.1672, 0.6679, 0.5838], ["C", 0.3384, 0.9989, 0.5852], ["C", 0.1698, 0.1717, 0.587], ["C", 0.3352, 0.503, 0.5838], ["C", 0.5035, 0.8336, 0.5848], ["C", 0.5023, 0.3332, 0.5846], ["C", 0.6663, 0.6626, 0.5848], ["C", 0.8326, 0.9987, 0.5858], ["C", 0.6696, 0.1701, 0.5849], ["C", 0.8355, 0.5013, 0.5855], ["C", 0.0021, 0.8355, 0.5834], ["C", 0.9993, 0.3332, 0.5853], ["Si", 0.1662, 0.6669, 0.5431], ["Si", 0.3346, 0.9997, 0.5436], ["Si", 0.1675, 0.1683, 0.5442], ["Si", 0.3336, 0.5001, 0.5432], ["Si", 0.5005, 0.8332, 0.5433], ["Si", 0.5008, 0.3334, 0.5438], ["Si", 0.6663, 0.6654, 0.5436], ["Si", 0.8329, 0.9993, 0.5438], ["Si", 0.6668, 0.1677, 0.5436], ["Si", 0.8335, 0.5, 0.5438], ["Si", 0.0003, 0.8334, 0.543], ["Si", 0.9997, 0.3332, 0.5437], ["C", 0.1667, 0.5, 0.5298], ["C", 0.3333, 0.8333, 0.5298], ["C", 0.1667, 1.0, 0.5298], ["C", 0.3333, 0.3333, 0.5298], ["C", 0.5, 0.6667, 0.5298], ["C", 0.5, 0.1667, 0.5298], ["C", 0.6667, 0.5, 0.5298], ["C", 0.8333, 0.8333, 0.5298], ["C", 0.6667, 1.0, 0.5298], ["C", 0.8333, 0.3333, 0.5298], ["C", 0.0, 0.6667, 0.5298], ["C", 0.0, 0.1667, 0.5298], ["Si", 0.1667, 0.5, 0.4884], ["Si", 0.3333, 0.8333, 0.4884], ["Si", 0.1667, 1.0, 0.4884], ["Si", 0.3333, 0.3333, 0.4884], ["Si", 0.5, 0.6667, 0.4884], ["Si", 0.5, 0.1667, 0.4884], ["Si", 0.6667, 0.5, 0.4884], ["Si", 0.8333, 0.8333, 0.4884], ["Si", 0.6667, 1.0, 0.4884], ["Si", 0.8333, 0.3333, 0.4884], ["Si", 0.0, 0.6667, 0.4884], ["Si", 0.0, 0.1667, 0.4884], ["C", 0.1667, 0.6667, 0.4747], ["C", 0.3333, 0.0, 0.4747], ["C", 0.1667, 0.1667, 0.4747], ["C", 0.3333, 0.5, 0.4747], ["C", 0.5, 0.8333, 0.4747], ["C", 0.5, 0.3333, 0.4747], ["C", 0.6667, 0.6667, 0.4747], ["C", 0.8333, 0.0, 0.4747], ["C", 0.6667, 0.1667, 0.4747], ["C", 0.8333, 0.5, 0.4747], ["C", 0.0, 0.8333, 0.4747], ["C", 0.0, 0.3333, 0.4747], ["Si", 0.1667, 0.6667, 0.4334], ["Si", 0.3333, 0.0, 0.4334], ["Si", 0.1667, 0.1667, 0.4334], ["Si", 0.3333, 0.5, 0.4334], ["Si", 0.5, 0.8333, 0.4334], ["Si", 0.5, 0.3333, 0.4334], ["Si", 0.6667, 0.6667, 0.4334], ["Si", 0.8333, 0.0, 0.4334], ["Si", 0.6667, 0.1667, 0.4334], ["Si", 0.8333, 0.5, 0.4334], ["Si", 0.0, 0.8333, 0.4334], ["Si", 0.0, 0.3333, 0.4334], ["C", 1.0, 0.5, 0.4198], ["C", 0.1667, 0.8333, 0.4198], ["C", 0.0, 0.0, 0.4198], ["C", 0.1667, 0.3333, 0.4198], ["C", 0.3333, 0.6667, 0.4198], ["C", 0.3333, 0.1667, 0.4198], ["C", 0.5, 0.5, 0.4198], ["C", 0.6667, 0.8333, 0.4198], ["C", 0.5, 1.0, 0.4198], ["C", 0.6667, 0.3333, 0.4198], ["C", 0.8333, 0.6667, 0.4198], ["C", 0.8333, 0.1667, 0.4198], ["Si", 1.0, 0.5, 0.3785], ["Si", 0.1667, 0.8333, 0.3785], ["Si", 0.0, 0.0, 0.3785], ["Si", 0.1667, 0.3333, 0.3785], ["Si", 0.3333, 0.6667, 0.3785], ["Si", 0.3333, 0.1667, 0.3785], ["Si", 0.5, 0.5, 0.3785], ["Si", 0.6667, 0.8333, 0.3785], ["Si", 0.5, 1.0, 0.3785], ["Si", 0.6667, 0.3333, 0.3785], ["Si", 0.8333, 0.6667, 0.3785], ["Si", 0.8333, 0.1667, 0.3785], ["C", 0.1667, 0.6667, 0.3647], ["C", 0.3333, 0.0, 0.3647], ["C", 0.1667, 0.1667, 0.3647], ["C", 0.3333, 0.5, 0.3647], ["C", 0.5, 0.8333, 0.3647], ["C", 0.5, 0.3333, 0.3647], ["C", 0.6667, 0.6667, 0.3647], ["C", 0.8333, 0.0, 0.3647], ["C", 0.6667, 0.1667, 0.3647], ["C", 0.8333, 0.5, 0.3647], ["C", 0.0, 0.8333, 0.3647], ["C", 0.0, 0.3333, 0.3647], ["H", 0.1667, 0.6667, 0.3413], ["H", 0.3333, 0.0, 0.3413], ["H", 0.1667, 0.1667, 0.3413], ["H", 0.3333, 0.5, 0.3413], ["H", 0.5, 0.8333, 0.3413], ["H", 0.5, 0.3333, 0.3413], ["H", 0.6667, 0.6667, 0.3413], ["H", 0.8333, 0.0, 0.3413], ["H", 0.6667, 0.1667, 0.3413], ["H", 0.8333, 0.5, 0.3413], ["H", 0.0, 0.8333, 0.3413], ["H", 0.0, 0.3333, 0.3413], ["Si", 0.9975, 0.4992, 0.0009], ["Si", 0.168, 0.8354, 0.0004], ["Si", 0.0016, 0.9986, 0.9993], ["Si", 0.1582, 0.3303, 0.0013], ["Si", 0.3314, 0.6666, 0.997], ["Si", 0.3313, 0.1653, 0.0012], ["Si", 0.4986, 0.5007, 0.0005], ["Si", 0.665, 0.831, 0.9995], ["Si", 0.5004, 0.0009, 0.9976], ["Si", 0.6639, 0.33, 0.0005], ["Si", 0.83, 0.6643, 0.0011], ["Si", 0.8284, 0.1669, 0.0004], ["C", 0.1663, 0.6674, 0.0126], ["C", 0.3339, 0.9997, 0.0141], ["C", 0.164, 0.1668, 0.014], ["C", 0.3296, 0.4986, 0.0122], ["C", 0.4981, 0.8317, 0.012], ["C", 0.4982, 0.3339, 0.0132], ["C", 0.6645, 0.6658, 0.0148], ["C", 0.8332, 0.9993, 0.0119], ["C", 0.6634, 0.1644, 0.0147], ["C", 0.831, 0.4989, 0.0137], ["C", 0.9985, 0.8313, 0.0135], ["C", 0.9959, 0.3323, 0.0152], ["Si", 0.1672, 0.6672, 0.0545], ["Si", 0.3341, 0.9998, 0.0549], ["Si", 0.1658, 0.1665, 0.0551], ["Si", 0.3328, 0.5001, 0.0544], ["Si", 0.4993, 0.833, 0.054], ["Si", 0.4997, 0.3333, 0.0549], ["Si", 0.666, 0.6665, 0.0554], ["Si", 0.8333, 0.9998, 0.0543], ["Si", 0.6657, 0.1657, 0.0551], ["Si", 0.8329, 0.4995, 0.055], ["Si", 0.9998, 0.833, 0.0549], ["Si", 0.9988, 0.3328, 0.0556], ["C", 0.1667, 0.5, 0.0686], ["C", 0.3333, 0.8333, 0.0686], ["C", 0.1667, 1.0, 0.0686], ["C", 0.3333, 0.3333, 0.0686], ["C", 0.5, 0.6667, 0.0686], ["C", 0.5, 0.1667, 0.0686], ["C", 0.6667, 0.5, 0.0686], ["C", 0.8333, 0.8333, 0.0686], ["C", 0.6667, 1.0, 0.0686], ["C", 0.8333, 0.3333, 0.0686], ["C", 0.0, 0.6667, 0.0686], ["C", 0.0, 0.1667, 0.0686], ["Si", 0.1667, 0.5, 0.11], ["Si", 0.3333, 0.8333, 0.11], ["Si", 0.1667, 1.0, 0.11], ["Si", 0.3333, 0.3333, 0.11], ["Si", 0.5, 0.6667, 0.11], ["Si", 0.5, 0.1667, 0.11], ["Si", 0.6667, 0.5, 0.11], ["Si", 0.8333, 0.8333, 0.11], ["Si", 0.6667, 1.0, 0.11], ["Si", 0.8333, 0.3333, 0.11], ["Si", 0.0, 0.6667, 0.11], ["Si", 0.0, 0.1667, 0.11], ["C", 0.1667, 0.6667, 0.1237], ["C", 0.3333, 0.0, 0.1237], ["C", 0.1667, 0.1667, 0.1237], ["C", 0.3333, 0.5, 0.1237], ["C", 0.5, 0.8333, 0.1237], ["C", 0.5, 0.3333, 0.1237], ["C", 0.6667, 0.6667, 0.1237], ["C", 0.8333, 0.0, 0.1237], ["C", 0.6667, 0.1667, 0.1237], ["C", 0.8333, 0.5, 0.1237], ["C", 0.0, 0.8333, 0.1237], ["C", 0.0, 0.3333, 0.1237], ["Si", 0.1667, 0.6667, 0.1649], ["Si", 0.3333, 0.0, 0.1649], ["Si", 0.1667, 0.1667, 0.1649], ["Si", 0.3333, 0.5, 0.1649], ["Si", 0.5, 0.8333, 0.1649], ["Si", 0.5, 0.3333, 0.1649], ["Si", 0.6667, 0.6667, 0.1649], ["Si", 0.8333, 0.0, 0.1649], ["Si", 0.6667, 0.1667, 0.1649], ["Si", 0.8333, 0.5, 0.1649], ["Si", 0.0, 0.8333, 0.1649], ["Si", 0.0, 0.3333, 0.1649], ["C", 1.0, 0.5, 0.1786], ["C", 0.1667, 0.8333, 0.1786], ["C", 0.0, 0.0, 0.1786], ["C", 0.1667, 0.3333, 0.1786], ["C", 0.3333, 0.6667, 0.1786], ["C", 0.3333, 0.1667, 0.1786], ["C", 0.5, 0.5, 0.1786], ["C", 0.6667, 0.8333, 0.1786], ["C", 0.5, 1.0, 0.1786], ["C", 0.6667, 0.3333, 0.1786], ["C", 0.8333, 0.6667, 0.1786], ["C", 0.8333, 0.1667, 0.1786], ["Si", 1.0, 0.5, 0.2199], ["Si", 0.1667, 0.8333, 0.2199], ["Si", 0.0, 0.0, 0.2199], ["Si", 0.1667, 0.3333, 0.2199], ["Si", 0.3333, 0.6667, 0.2199], ["Si", 0.3333, 0.1667, 0.2199], ["Si", 0.5, 0.5, 0.2199], ["Si", 0.6667, 0.8333, 0.2199], ["Si", 0.5, 1.0, 0.2199], ["Si", 0.6667, 0.3333, 0.2199], ["Si", 0.8333, 0.6667, 0.2199], ["Si", 0.8333, 0.1667, 0.2199], ["C", 0.1667, 0.6667, 0.2337], ["C", 0.3333, 0.0, 0.2337], ["C", 0.1667, 0.1667, 0.2337], ["C", 0.3333, 0.5, 0.2337], ["C", 0.5, 0.8333, 0.2337], ["C", 0.5, 0.3333, 0.2337], ["C", 0.6667, 0.6667, 0.2337], ["C", 0.8333, 0.0, 0.2337], ["C", 0.6667, 0.1667, 0.2337], ["C", 0.8333, 0.5, 0.2337], ["C", 0.0, 0.8333, 0.2337], ["C", 0.0, 0.3333, 0.2337], ["H", 0.1667, 0.6667, 0.2571], ["H", 0.3333, 0.0, 0.2571], ["H", 0.1667, 0.1667, 0.2571], ["H", 0.3333, 0.5, 0.2571], ["H", 0.5, 0.8333, 0.2571], ["H", 0.5, 0.3333, 0.2571], ["H", 0.6667, 0.6667, 0.2571], ["H", 0.8333, 0.0, 0.2571], ["H", 0.6667, 0.1667, 0.2571], ["H", 0.8333, 0.5, 0.2571], ["H", 0.0, 0.8333, 0.2571], ["H", 0.0, 0.3333, 0.2571], ["N", 0.1547, 0.8371, 0.6356], ["Y", 0.3419, 0.9835, 0.664], ["O", 0.47, 0.3493, 0.8233], ["O", 0.0898, 0.1534, 0.8906], ["O", 0.0741, 0.4066, 0.7826], ["O", 0.3481, 0.6871, 0.841], ["O", 0.02, 0.3639, 0.917], ["O", 0.6442, 0.1578, 0.6817], ["N", 0.1919, 0.5816, 0.6848], ["O", 0.6858, 0.2138, 0.9154], ["O", 0.9295, 0.808, 0.731], ["O", 0.3738, 0.6562, 0.9002], ["O", 0.4857, 0.1539, 0.7842], ["Si", 0.179, 0.0057, 0.9506], ["O", 0.5511, 0.4178, 0.7683], ["Y", 0.9676, 0.5358, 0.7746], ["O", 0.2039, 0.0278, 0.8097], ["O", 0.5328, 0.002, 0.635], ["Si", 0.3536, 0.7071, 0.7031], ["O", 0.9259, 0.5909, 0.687], ["O", 0.1262, 0.3283, 0.965], ["Y", 0.2794, 0.4736, 0.9283], ["O", 0.8342, 0.7077, 0.8684], ["O", 0.3477, 0.1579, 0.6339], ["Si", 0.0412, 0.2819, 0.713], ["Y", 0.8348, 0.3018, 0.8826], ["Si", 0.6418, 0.7914, 0.6689], ["O", 0.5954, 0.7107, 0.866], ["O", 0.6734, 0.3423, 0.6357], ["O", 0.672, 0.6558, 0.9171], ["O", 0.3638, 0.8648, 0.7034], ["Si", 0.653, 0.0157, 0.8553], ["Si", 0.1901, 0.3659, 0.7695], ["O", 0.9328, 0.1244, 0.7288], ["Si", 0.6738, 0.6322, 0.8825], ["O", 0.2781, 0.0986, 0.6907], ["O", 0.6006, 0.6296, 0.8092], ["Y", 0.0798, 0.0358, 0.7113], ["O", 0.9755, 0.0069, 0.8445], ["Si", 0.0019, 0.8334, 0.6454], ["N", 0.8253, 0.1891, 0.9628], ["Y", 0.1817, 0.4524, 0.8275], ["O", 0.8074, 0.6577, 0.9652], ["Si", 0.9763, 0.1284, 0.8646], ["O", 0.5697, 0.965, 0.754], ["O", 0.0839, 0.6365, 0.7347], ["Y", 0.7948, 0.8167, 0.827], ["Si", 0.4318, 0.3696, 0.8576], ["O", 0.5866, 0.4607, 0.8745], ["Y", 0.5113, 0.7751, 0.7798], ["O", 0.2452, 0.8717, 0.8477], ["Si", 0.9799, 0.3347, 0.951], ["O", 0.3264, 0.6629, 0.9612], ["O", 0.9969, 0.4837, 0.9653], ["Si", 0.6818, 0.0777, 0.6563], ["O", 0.1795, 0.8596, 0.964], ["O", 0.6581, 0.3138, 0.9652], ["O", 0.8073, 0.0725, 0.8762], ["O", 0.7238, 0.7217, 0.6871], ["Si", 0.1769, 0.5347, 0.6484], ["O", 0.1863, 0.0278, 0.7526], ["O", 0.6594, 0.17, 0.8482], ["O", 0.9971, 0.9784, 0.6339], ["Y", 0.4111, 0.0926, 0.8285], ["Si", 0.8495, 0.7793, 0.763], ["N", 0.3486, 0.484, 0.7862], ["Si", 0.2481, 0.1726, 0.8993], ["O", 0.6665, 0.9305, 0.8262], ["O", 0.74, 0.5528, 0.7205], ["O", 0.5544, 0.2131, 0.7313], ["O", 0.0255, 0.5091, 0.6342], ["O", 0.6708, 0.808, 0.9637], ["Si", 0.0336, 0.5429, 0.7047], ["O", 0.4766, 0.4791, 0.634], ["O", 0.5144, 0.5243, 0.9639], ["Y", 0.078, 0.8308, 0.8806], ["O", 0.3269, 0.433, 0.8581], ["Si", 0.4572, 0.7413, 0.871], ["O", 0.8193, 0.1586, 0.6348], ["O", 0.3939, 0.6692, 0.7349], ["O", 0.1, 0.614, 0.8194], ["O", 0.3426, 0.8413, 0.796], ["Y", 0.3163, 0.3029, 0.663], ["Si", 0.253, 0.7598, 0.8255], ["Y", 0.5363, 0.5587, 0.7248], ["O", 0.1906, 0.3619, 0.7342], ["O", 0.8675, 0.6701, 0.7843], ["Si", 0.1215, 0.0489, 0.7833], ["O", 0.1776, 0.3844, 0.6354], ["Si", 0.8611, 0.6969, 0.7019], ["O", 0.312, 0.1495, 0.9659], ["Y", 0.7329, 0.1426, 0.7292], ["O", 0.3383, 0.3215, 0.9161], ["O", 0.1069, 0.2342, 0.6863], ["Y", 0.3739, 0.9811, 0.7485], ["Y", 0.3503, 0.8364, 0.9255], ["O", 0.762, 0.3355, 0.768], ["O", 0.49, 0.4024, 0.6927], ["O", 0.9406, 0.9332, 0.7821], ["Si", 0.4922, 0.4704, 0.7972], ["O", 0.1378, 0.208, 0.7841], ["N", 0.5158, 0.0147, 0.9604], ["Y", 0.6783, 0.3822, 0.6825], ["O", 0.3488, 0.1974, 0.8685], ["O", 0.1427, 0.718, 0.9043], ["Si", 0.6688, 0.6626, 0.9519], ["O", 0.6881, 0.7514, 0.7567], ["O", 0.8546, 0.6904, 0.6334], ["Si", 0.5943, 0.2881, 0.7637], ["O", 0.0296, 0.9964, 0.9636], ["O", 0.0069, 0.2857, 0.8526], ["O", 0.7005, 0.9617, 0.6774], ["N", 0.2097, 0.0127, 0.9146], ["N", 0.5104, 0.914, 0.8768], ["O", 0.653, 0.8028, 0.634], ["N", 0.9393, 0.3616, 0.7099], ["Si", 0.6603, 0.1734, 0.9495], ["O", 0.4798, 0.6979, 0.6829], ["O", 0.9882, 0.842, 0.6808], ["O", 0.3187, 0.6664, 0.6325]]}, "definitions": "The barrier for holes is the channel's valence edge less the insulator's, and that for electrons is the insulator's conduction edge less the channel's. By our own rule, the glass's valence edge passes over one filled level for every 20 anions, which in oxides usually puts it 0.2 to 0.7 eV under the highest, and with nitrogen can put it further. Its conduction edge passes over up to as many empty levels that are spread over fewer than ten atoms.", "run_times": ["r²SCAN and HSE06 on the channel's crystal (8 atoms): 8 s on 16 vCPUs (Intel Xeon).", "melt, quench and vibrations of the glass with PET-MAD, 6 runs (109 atoms): 1,923 to 4,652 s each on 4 vCPUs (AMD EPYC).", "r²SCAN relaxation of the glass in the DFT code, 6 runs (109 atoms): 134 to 422 s each on 16 vCPUs (AMD EPYC, Intel Xeon).", "levels of the glass in the DFT code, once with HSE06 and twice with dielectric-dependent PBE0, 6 runs (109 atoms): 212 to 875 s each on 16 vCPUs (AMD EPYC, Intel Xeon).", "melt and quench of the insulator on the channel with PET-MAD, 10 runs (288 atoms): 916 to 1,949 s each on 16 vCPUs (AMD EPYC, Intel Xeon).", "r²SCAN relaxation of the stack in the DFT code, 10 runs (384 atoms): 210 to 417 s each on 16 vCPUs (AMD EPYC, Intel Xeon)."]}